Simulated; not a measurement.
{"formula": "RbNpV2O8", "space_group": "C2/m", "property": "relaxed structure and formation energy", "method": {"name": "r²SCAN", "program": "dft", "known_error": "On compounds of Pa to Cm in our tests, with or without rVV10, it missed over 50 measured formation enthalpies by 0.07 to 0.08 eV per atom and 147 volumes by 2.2% on average."}, "notes": ["A learned potential took the relaxation's first steps, and DFT finished it. No distortion of lower symmetry was looked for, except any that an order of spins or orbitals brings, so the crystal may be unstable against one.", "The values with spin–orbit coupling rest on a further run, with no atom moved and the spins started along c. All the others leave it out. With Pa to Cm we haven't tested the coupling's effect on the formation energy against measurement, and it can differ much between functionals and between programs.", "The hull is built from a list of measured and predicted phases of these elements, in the same method. Most of those were relaxed by a learned potential and then loosely by DFT, which in a few left the potential's cell as it was.", "In our tests the cohesive energies of 22 transition metals missed by 0.4 eV per atom on average, and a compound carries its elements' errors in proportion.", "In our tests the cohesive energies of Th to Cm missed by up to 1 eV per atom.", "A label such as O1 counts that element's sites, in the structure's order.", "The formation energy is relative to bcc Rb, α-Np, bcc V and O₂ molecules.", "Our list of phases has no other structure of this formula, so none was compared.", "A partly filled 5f shell has several states in r²SCAN, and a calculation can end in one that is up to 0.1 eV per atom above the lowest, with another gap and another ranking of the magnetic orders.", "The moments on neptunium are the spins alone, without the orbital moment, which opposes the spin and is usually as large or larger. The real moments on neptunium, and their order, may be quite different, or they may vanish.", "Neptunium has no stable isotope, so this crystal is radioactive.", "With spin–orbit coupling a gap in r²SCAN is usually too narrow, so it needn't be nearer the real one than the gap without.", "r²SCAN can choose the wrong magnetic order, or give one to a crystal that really has none."], "caution": "Some of these results are doubtful; see the notes after them.", "structure": {"cell": {"a": 9.297, "b": 5.854, "c": 8.239, "beta": 93.96}, "sites": [["Rb", "2a", 0, 0, 0], ["Np", "2c", 0, 0, 0.5], ["V", "4i", 0.3664, 0, 0.7129], ["O", "4i", 0.2186, 0, 0.5672], ["O", "4i", 0.3136, 0, 0.8952], ["O", "8j", 0.0328, 0.2538, 0.316]], "relaxed_in": "r²SCAN", "before_relaxation": {"source": "a calculated one from the Alexandria database", "space_group": "C2/m", "cell": {"a": 9.692, "b": 5.918, "c": 8.302, "beta": 91.75}, "sites": [["Rb", "2a", 0, 0, 0], ["Np", "2c", 0, 0, 0.5], ["V", "4i", 0.3563, 0, 0.7162], ["O", "4i", 0.2046, 0, 0.5894], ["O", "4i", 0.3147, 0, 0.9071], ["O", "8j", 0.0464, 0.2515, 0.3239]]}}, "values": {"formation_energy_eV_per_atom": -2.747, "energy_above_hull_meV_per_atom": 21, "cohesive_energy_eV_per_atom": 5.85, "band_gap_eV": 0.83, "gap_is_direct": false, "least_direct_gap_eV": 0.85, "density_g_per_cm3": 4.1, "volume_Å3_per_atom": 18.64, "magnetic_order": "ferromagnetic", "kind_of_order_is_decided_in_this_method": false, "net_moment_μB_per_formula_unit": 2.0, "formation_energy_with_spin_orbit_eV_per_atom": -2.763, "band_gap_with_spin_orbit_eV": 0.7, "dimensions_of_bonding": 3, "is_polar": false, "nearest_neighbours_Å": {"V–O": 1.61, "Np–O": 2.07, "Rb–O": 2.99}, "neighbours": {"Rb": "10 O (4 at 2.99, 2 at 3.10 and 4 at 3.48 Å)", "Np": "6 O (2 at 2.07 and 4 at 2.16 Å) [NpO₆ octahedron, angles 87 to 93°]", "V": "4 O (1 at 1.61, 2 at 1.74 and 1 at 1.76 Å) [VO₄ tetrahedron]", "O1": "1 V at 1.76 Å and 1 Np at 2.07 Å", "O2": "1 V at 1.61 Å and 3 Rb (1 at 3.10 and 2 at 3.48 Å)", "O3": "1 V at 1.74 Å, 1 Np at 2.16 Å and 1 Rb at 2.99 Å"}, "shortest_distances_of_other_pairs_Å": {"Np–V": 3.67, "Rb–V": 3.91}, "lowest_mixture_of_other_formulas": [{"formula": "Rb3V5O14", "space_group": "P31m", "share_of_atoms": 0.458, "formation_energy_eV_per_atom": -2.55, "structure_is_from": "the Materials Project"}, {"formula": "Np2O5", "space_group": "C2/c", "share_of_atoms": 0.292, "formation_energy_eV_per_atom": -3.315, "structure_is_from": "the Materials Project"}, {"formula": "RbV3O8", "space_group": "P2_1/m", "share_of_atoms": 0.25, "formation_energy_eV_per_atom": -2.53, "structure_is_from": "the Materials Project"}], "energy_above_that_mixture_meV_per_atom": 21}, "notes_on_the_results": {"notes": ["Through its 6 O, Np shares corners with 6 V. Through its 4 O, V shares corners with 3 Np. That count leaves out Rb.", "The magnetic order is undecided, since the lowest states are too close to rank with confidence.", "The band gap is indirect, from a point near k = (0.71, 0, 0.16) to the zone-boundary point k = (0, 0, 0.5). Both edges of the gap belong to the majority spin. The least direct gap within one spin lies at Γ. r²SCAN puts the filled 5f levels of neptunium too high and the empty ones too low, so the real gap may be much wider than r²SCAN's, as it was by 1.5 to 2 eV in our tests of three dioxides. Here k is in the reciprocal axes of the conventional cell."]}, "run_times": {"relaxation_and_ground_state": ["The learned potential PET-OMat, first guess at the structure, which DFT may not use (12 atoms): 9 s on 4 vCPUs (AMD EPYC).", "r²SCAN single point, 5 runs (12 atoms): from 13 s (96 k-points, light settings) to 66 s (48 k-points, spin-polarised) on 4 vCPUs (Intel Xeon), summing to 3.7 min.", "r²SCAN single point, 19 runs (spin-polarised): from 8 s (12 atoms, 128 k-points, light settings) to 4.5 min (48 atoms, 32 k-points, light settings) on 16 vCPUs, summing to 15 min.", "r²SCAN relaxation (12 atoms, 75 k-points, spin-polarised, 14 steps): 71 s on 16 vCPUs (AMD EPYC).", "r²SCAN single point with band energies, 2 runs (12 atoms, 196 k-points, spin-polarised): 23 s (bands at 181 k-points) and 31 s (bands at 32 k-points) on 16 vCPUs.", "r²SCAN single point with band energies (12 atoms, 63 k-points, bands at 15 k-points, spin-polarised): 60 s on 4 vCPUs (Intel Xeon).", "r²SCAN+SOC single point with band energies, 2 runs (12 atoms, 63 k-points): 2.1 min (bands at 15 k-points) and 4.6 min (with a search for the band edges over many further k-points) on 16 vCPUs (Intel Xeon).", "Together these used 6.8 vCPU-hours."]}}